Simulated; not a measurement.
{"formula": "Zr3AuZn8", "space_group": "R3m", "property": "a calculation that gave no result", "of": {"calculation": "magnetocrystalline anisotropy", "settings": {"functional": "r2SCAN", "self-consistent": false}}, "method": {"name": "magnetocrystalline anisotropy, for the crystal as relaxed in r²SCAN", "program": "dft"}, "notes": ["The remaining notes are on the crystal's structure and ground state.", "r²SCAN can give a metal moments that are too large, or that the real one lacks, and can choose the wrong order."], "structure": {"cell": {"a": 5.135, "c": 25.327}, "sites": [["Zr", "3a", 0, 0, 0], ["Zr", "3a", 0, 0, 0.1266], ["Zr", "3a", 0, 0, 0.5051], ["Au", "3a", 0, 0, 0.6279], ["Zn", "3a", 0, 0, 0.315], ["Zn", "3a", 0, 0, 0.8144], ["Zn", "9b", 0.1651, 0.8349, 0.3984], ["Zn", "9b", 0.1663, 0.8337, 0.8974]], "relaxed_in": "r²SCAN", "starting_structure": "a calculated one from the Alexandria database"}, "ground_state": {"method": "r²SCAN", "program": "dft", "energy_above_hull_meV_per_atom": 53, "magnetic_order": "ferromagnetic"}, "notes_on_the_results": {"notes": ["The anisotropy is not settled, since the spins' response to spin–orbit coupling could not be solved."]}, "run_times": {"this_calculation": ["r²SCAN single point with force-theorem magnetic anisotropy, stopped by an error (12 atoms, 256 k-points, spin-polarised): 76 s on 16 vCPUs (Intel Xeon)."]}}